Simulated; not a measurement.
{"material": "Sn(100) on NaCl(001) (rock salt structure)", "family": "metal films on oxides and halides", "design": {"metal": "Sn(100)", "substrate": "NaCl(001)"}, "interface": "Sn(100) on NaCl(001) (rock salt structure)", "metal_structure": "β-tin", "model": "A clean film on a clean face, at 0 K. It is strained to a common cell with at least six of its atoms to a layer, and never to a smaller one or a multiple of that, even where the two lattices match, so it usually meets the face at many different sites. The work of adhesion is the work to part them, or twice the metal's surface energy if that is less. The contact angle follows from it by the Young–Dupré equation.", "method": "r²SCAN+rVV10 with PAW, in the DFT code. The learned potential PET-MAD searched for the face's reconstruction and the film's placing, and DFT relaxed the lowest that it found, with the ceramic's lower half held and the film's outer layers rigid. There is no dipole correction. Each material's crystal, the ceramic's surface energy and the metal's were calculated once beforehand, and aren't among this design's timed runs. The crystals are from the DFT code, and a surface energy whose method isn't given above is from the DFT code.", "check_against_measurements": {"summary": "The work of adhesion was compared with published wetting, mostly read at second hand (Harding 1970, Ogino 1973, Li 1992, Gladkikh 2015, and others). Nearly all is of liquid drops, whose works were divided by 0.78, the median ratio of the liquids' measured tensions to the calculated surface energies. On 46 pairs, changes were 0.73 J/m² off, against 0.84 for predicting none, but changes of substrate alone were no better than predicting none, and Fe, Co and Ni on silica came out about 1 J/m² too low. So the least change is supported only for a change of metal. A single contact angle, fitted to all pairs, does better, at 0.60. Pairs that reacted in the laboratory were left out, though some are allowed here, such as Ti on MgO. The angle was not scored, and the height and the barrier are unchecked. Three pairs that were found later, on Y₂O₃ and BaTiO₃, were missed by 0.4 to 0.6 J/m², and leave those figures nearly as they are. Only 16 of the listed crystals were compared, so the rest are unchecked, as are films of Sb, Bi and compounds.", "properties": {"work of adhesion": {"bar": "missed, with an error in a change of 0.73 J/m² where at most 0.45 was allowed, and 73% of signs right where 80% were needed", "least_change_taken_as_resolved": "0.8 J/m²"}}, "failed": {"a work of adhesion's change between two substrates": "an error in a change of 0.68 J/m², against a bar of 0.45 and 0.60 for predicting no change"}}, "work_of_adhesion_J_per_m2": 0.26, "work_to_part_J_per_m2": 0.26, "work_to_part_before_sides_relax_J_per_m2": 0.27, "work_to_part_by_PET_MAD_J_per_m2": 0.05, "given_back_as_sides_relax_J_per_m2": {"film": 0.0, "ceramic": 0.0}, "contact_angle_degrees": 124, "metal_surface_energy_J_per_m2": 0.59, "ceramic_surface_energy_mean_of_both_faces_J_per_m2": 0.27, "first_layer_above_highest_ceramic_atom_angstrom": 3.48, "first_layer_to_nearest_ceramic_atom": {"Sn–Na": {"least_angstrom": 3.55, "mean_angstrom": 3.89, "film_atoms": 10, "film_atoms_near_the_least": 6, "near_means_within_angstrom": 0.35}, "Sn–Cl": {"least_angstrom": 3.56, "mean_angstrom": 3.84, "film_atoms": 10, "film_atoms_near_the_least": 6, "near_means_within_angstrom": 0.35}}, "in_the_top_angstrom_of_a_cell_of_the_bare_face": "1 Cl and 1 Na", "area_angstrom2": 93.0, "film_principal_strains": [0.0337, -0.0281], "angle_as_laid_between_film_shortest_in_plane_bond_and_face_shortest_repeat_degrees": 0.0, "k_mesh": [3, 3, 1], "electron_barrier_with_HSE06_edges_eV": 3.01, "ceramic_HSE06_gap_on_its_mesh_eV": 6.65, "barrier_range_over_the_middle_atoms_eV": 0.07, "barrier_definition": "The bulk's HSE06 conduction edge, lined up on the electrostatic potential at the slab's middle atoms, less the slab's r²SCAN+rVV10 Fermi level. The range is the span of those atoms' line-ups. That span is between single sites of a thin, relaxed slab, and isn't the mean's error. In 173 test designs the innermost atoms alone moved the mean by at most about 0.25 eV.", "structure_relaxed_by_PET_MAD": {"cell_angstrom": [[3.937, 7.873, 0.0], [-7.873, 7.873, 0.0], [0.0, 0.0, 29.227]], "elements": ["Na", "Na", "Na", "Na", "Na", "Na", "Cl", "Cl", "Cl", "Cl", "Cl", "Cl", "Na", "Na", "Na", "Na", "Na", "Na", "Cl", "Cl", "Cl", "Cl", "Cl", "Cl", "Na", "Na", "Na", "Na", "Na", "Na", "Cl", "Cl", "Cl", "Cl", "Cl", "Cl", "Sn", "Sn", "Sn", "Sn", "Sn", "Sn", "Sn", "Sn", "Sn", "Sn", "Sn", "Sn", "Sn", "Sn", "Sn", "Sn", "Sn", "Sn", "Sn", "Sn", "Sn", "Sn", "Sn", "Sn", "Sn", "Sn", "Sn", "Sn", "Sn", "Sn", "Sn", "Sn", "Sn", "Sn", "Sn", "Sn", "Sn", "Sn", "Sn", "Sn"], "positions_angstrom": [[-1.966, 5.905, 5.595], [-1.966, 9.842, 5.595], [-5.903, 5.905, 5.595], [-5.903, 9.842, 5.595], [1.97, 5.905, 5.595], [-1.966, 1.969, 5.595], [-3.935, 3.937, 5.5], [-3.935, 7.873, 5.5], [-3.935, 11.81, 5.5], [-7.872, 7.873, 5.5], [0.001, 3.937, 5.5], [0.001, 7.873, 5.5], [-3.937, 3.937, 8.342], [-3.937, 7.873, 8.342], [-3.937, 11.81, 8.342], [0.0, 0.0, 8.342], [0.0, 3.937, 8.342], [0.0, 7.873, 8.342], [-1.968, 5.905, 8.342], [-1.968, 9.842, 8.342], [-5.905, 5.905, 8.342], [-5.905, 9.842, 8.342], [1.968, 5.905, 8.342], [-1.968, 1.968, 8.342], [-1.971, 5.899, 11.086], [-1.975, 9.832, 11.09], [-5.909, 5.898, 11.113], [-5.908, 9.843, 11.083], [1.966, 5.909, 11.096], [-1.973, 1.97, 11.109], [-3.942, 3.933, 11.188], [-3.933, 7.867, 11.19], [-3.943, 11.799, 11.199], [-7.875, 7.875, 11.189], [0.002, 3.941, 11.179], [-0.005, 7.869, 11.203], [3.89, 15.08, 14.892], [-0.814, 10.353, 14.922], [-1.607, 13.496, 14.899], [-2.412, 16.642, 14.913], [4.683, 11.928, 14.898], [2.379, 9.132, 14.914], [1.595, 12.287, 14.904], [0.799, 15.452, 14.917], [0.025, 18.59, 14.915], [-0.752, 21.737, 14.916], [3.079, 6.481, 17.849], [2.289, 9.634, 17.838], [1.51, 12.779, 17.844], [0.72, 15.93, 17.866], [-0.062, 19.081, 17.861], [3.964, 14.606, 17.858], [3.174, 17.756, 17.857], [-1.542, 13.042, 17.834], [-2.331, 16.184, 17.854], [4.756, 11.456, 17.858], [3.82, 15.263, 20.794], [-0.903, 10.539, 20.794], [-1.691, 13.689, 20.794], [-2.478, 16.838, 20.794], [4.608, 12.114, 20.794], [2.443, 8.965, 20.794], [1.655, 12.114, 20.794], [0.868, 15.263, 20.794], [0.081, 18.413, 20.794], [-0.707, 21.562, 20.794], [3.033, 6.603, 23.727], [2.246, 9.752, 23.727], [1.459, 12.901, 23.727], [0.671, 16.051, 23.727], [-0.116, 19.2, 23.727], [4.017, 14.476, 23.727], [3.23, 17.625, 23.727], [-1.494, 12.901, 23.727], [-2.281, 16.051, 23.727], [4.805, 11.327, 23.727]]}, "structure_relaxed_by_DFT": {"cell_angstrom": [[3.937, 7.873, 0.0], [-7.873, 7.873, 0.0], [0.0, 0.0, 29.227]], "elements": ["Na", "Na", "Na", "Na", "Na", "Na", "Cl", "Cl", "Cl", "Cl", "Cl", "Cl", "Na", "Na", "Na", "Na", "Na", "Na", "Cl", "Cl", "Cl", "Cl", "Cl", "Cl", "Na", "Na", "Na", "Na", "Na", "Na", "Cl", "Cl", "Cl", "Cl", "Cl", "Cl", "Sn", "Sn", "Sn", "Sn", "Sn", "Sn", "Sn", "Sn", "Sn", "Sn", "Sn", "Sn", "Sn", "Sn", "Sn", "Sn", "Sn", "Sn", "Sn", "Sn", "Sn", "Sn", "Sn", "Sn", "Sn", "Sn", "Sn", "Sn", "Sn", "Sn", "Sn", "Sn", "Sn", "Sn", "Sn", "Sn", "Sn", "Sn", "Sn", "Sn"], "positions_angstrom": [[-1.966, 5.905, 5.595], [-1.966, 9.842, 5.595], [-5.903, 5.905, 5.595], [-5.903, 9.842, 5.595], [1.97, 5.905, 5.595], [-1.966, 1.969, 5.595], [-3.935, 3.937, 5.5], [-3.935, 7.873, 5.5], [-3.935, 11.81, 5.5], [-7.872, 7.873, 5.5], [0.001, 3.937, 5.5], [0.001, 7.873, 5.5], [-3.937, 3.937, 8.342], [-3.937, 7.873, 8.342], [-3.937, 11.81, 8.342], [0.0, 0.0, 8.342], [0.0, 3.937, 8.342], [0.0, 7.873, 8.342], [-1.968, 5.905, 8.342], [-1.968, 9.842, 8.342], [-5.905, 5.905, 8.342], [-5.905, 9.842, 8.342], [1.968, 5.905, 8.342], [-1.968, 1.968, 8.342], [-1.968, 5.898, 11.107], [-1.966, 9.841, 11.106], [-5.911, 5.902, 11.095], [-5.906, 9.835, 11.097], [1.978, 5.909, 11.098], [-1.964, 1.971, 11.099], [-3.932, 3.933, 11.129], [-3.929, 7.871, 11.162], [-3.939, 11.799, 11.153], [-7.869, 7.871, 11.122], [0.011, 3.94, 11.156], [-0.0, 7.865, 11.156], [3.867, 15.153, 14.662], [-0.847, 10.41, 14.633], [-1.627, 13.539, 14.622], [-2.42, 16.693, 14.638], [4.65, 11.992, 14.669], [2.39, 9.113, 14.601], [1.586, 12.265, 14.632], [0.79, 15.421, 14.67], [0.011, 18.577, 14.672], [-0.763, 21.714, 14.624], [3.085, 6.439, 17.536], [2.301, 9.588, 17.513], [1.518, 12.749, 17.544], [0.73, 15.903, 17.586], [-0.061, 19.047, 17.585], [3.945, 14.641, 17.58], [3.153, 17.798, 17.543], [-1.566, 13.084, 17.529], [-2.348, 16.231, 17.548], [4.737, 11.494, 17.585], [3.814, 15.272, 20.517], [-0.91, 10.548, 20.517], [-1.697, 13.697, 20.517], [-2.484, 16.846, 20.517], [4.601, 12.122, 20.517], [2.436, 8.973, 20.517], [1.649, 12.122, 20.517], [0.862, 15.272, 20.517], [0.074, 18.421, 20.517], [-0.713, 21.57, 20.517], [3.027, 6.611, 23.451], [2.24, 9.76, 23.451], [1.452, 12.91, 23.451], [0.665, 16.059, 23.451], [-0.122, 19.208, 23.451], [4.011, 14.484, 23.451], [3.224, 17.634, 23.451], [-1.5, 12.91, 23.451], [-2.288, 16.059, 23.451], [4.798, 11.335, 23.451]]}, "run_times": ["search of a film's placings with PET-MAD (76 atoms): 32 s on 16 vCPUs (Intel Xeon).", "r²SCAN+rVV10 relaxation of a slab, 5 runs (36 to 76 atoms): 28 to 213 s each on 16 vCPUs (AMD EPYC).", "r²SCAN+rVV10 relaxation of a joined cell (76 atoms): 135 s on 16 vCPUs (AMD EPYC).", "r²SCAN+rVV10 relaxation of a bare slab, 2 runs (36 atoms): 24 to 45 s each on 16 vCPUs (AMD EPYC).", "r²SCAN+rVV10 relaxation of a bare film in the DFT code, 2 runs (40 atoms): 64 to 78 s each on 16 vCPUs (AMD EPYC, Intel Xeon).", "r²SCAN+rVV10 single point of a crystal (2 atoms): 5 s on 16 vCPUs (Intel Xeon).", "HSE06 single point of a crystal (2 atoms): 12 s on 16 vCPUs (Intel Xeon).", "r²SCAN+rVV10 single point of a joined cell (76 atoms): 21 s on 16 vCPUs (AMD EPYC)."]}